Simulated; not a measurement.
{"property": "local vibrational modes of a defect", "host": "bulk 2H-MoS₂", "formula": "MoS2", "defect": "C on a site of S paired with Se on a site of S", "symbol": "C_S–Se_S", "charge": "0", "space_group_of_the_host": "P6_3/mmc", "series": ["Local modes of C on a site of S paired with another defect, in bulk 2H-MoS₂", "Local modes of C_S–Se_S in bulk 2H-MoS₂, by charge", "Local modes of C_S–Se_S(0) across hosts"], "method": "Every value is calculated by DFT, and not measured, in the plane-wave PAW program VASP 6.6.1, and is in the meta-GGA r²SCAN unless it's under another method's name. The cell has 72 sites, on the measured lattice (Physical Review B 65, 0921051, 2002), with one mean-value k-point, a cutoff of 500 eV and the PAW files C_GW_new, Mo_sv_GW, S_GW and Se_GW. Each run began with a rough one in PBEsol. The form and spin that it starts from were the lowest at this charge in HSE06, in a search of many sites, shapes and spins in our DFT code, on an earlier build, in which this charge is stable for some Fermi levels. That leaves out states whose carrier spreads into the host's bands. Such a search misses a lower form in about 4% of cases. r²SCAN relaxed that start, and moved the light atom (C#1) by ±0.02 Å along three axes. The other force constants began as the perfect supercell's in r²SCAN, with guessed springs for new bonds. Those that a local mode needs were then calculated, by further moves along it, until at least 95% of it lay along calculated moves. That analysis is by our own code. To compare methods, the screened hybrid HSE06 and the GGAs PBEsol and RPBE were each set to relax the defect in that cell, and to move it there along the highest of those modes, up to three (only the highest of a degenerate set), allowing for a small change in their shape. All keep that one lattice. Each method's own would change its values. There is no dispersion term, spin–orbit coupling, temperature or zero-point expansion of the lattice.", "lab_check": "For modes of heavier atoms, r²SCAN passed a check against 45 measured lines in semiconductors, with none in an oxide. It found no mode for one. Its harmonic values of the rest were 2.0% off on average and 9% at worst, and its changes between defects in one host were 8% off, with the right sign in 269 of the 270 that were over 3%. HSE06 was about 2% off, and PBEsol and RPBE 3 to 4% too low. Over both H and heavier atoms, 45 isotope shifts were 4.6% off. Most of the measured lines were read in abstracts, reviews and tables, and no mode in a gap of the host's bands was among them.", "known_error": "In 95 defects in oxides, nitrides and other crystals with wide gaps, a cell of about twice this size changed local modes by 0.5% on average and 2.6% at most, but for one that relaxed otherwise. A 2×2×2 k-mesh changed those of about 120 defects by 0.2% on average and 3% at most. Harder PAW files at 950 eV changed 115 defects' modes by 0.5% on average and 7% at most. Moving every atom changed three defects' by at most 0.2%. A mode near a band's edge can count as local in one cell and not in another, and one can be missed if it's weakly localised, above all in a gap, or if it lies mostly on a displaced neighbour. Under 1,000 cm⁻¹ HSE06's values, which come from its forces, are now and then rough. ", "definitions": "A local mode here lies outside the perfect crystal's phonon bands (over 1% above their top, or in a gap and 2.5% clear of them), and has at least 30% of its kinetic energy on the light atoms and their neighbours. The defect's other atoms may have modes of their own, which are given apart, and only where they were calculated and lie over 2% above the bands. The point group is that of the atoms within about 3 Å of the defect, to 0.05 Å. Modes that it makes degenerate are given as one, at their mean, since the cell's shape and its k-points can split them, and can lower the point group too. Wavenumbers are harmonic unless they're called anharmonic, and are for each element's commonest isotope. Whether a mode shows in infrared absorption or Raman scattering isn't calculated. A light atom's force constants and own wavenumbers are with every other atom held, along its three principal axes, and aren't lines of a spectrum. Its quartiles are those of the wavenumbers among which its kinetic energy along that axis is shared once all atoms move. Inside the host's bands these are rough, since they rest mostly on the perfect crystal's force constants, and are no sharp lines. A small v is a vacancy.", "structure_in_r²SCAN": {"shape": "One C lies 0.71 Å from a 3-fold site of S, with 3 Mo at 2.01 Å. One Se lies on a 3-fold site of S, with 3 Mo at 2.55 Å, 1 C at 2.64 Å and 6 S at 3.21 Å. Those two atoms are 2.64 Å apart.", "point_group": "C3v", "atoms_Å": {"C#1": "0.000 0.000 0.000", "Mo#2": "1.576 0.913 0.856", "Mo#3": "-1.577 0.914 0.857", "Mo#4": "-0.001 -1.821 0.863", "Se#5": "0.001 0.005 2.639"}, "largest_force_left_eV/Å": 0.003}, "electrons_in_r²SCAN": {"net_spin_μB": 0, "least_gap_within_one_spin_at_the_k_point_eV": 0.88, "energies_of_other_net_spins_above_it_unrelaxed_eV": {"2 μB": 0.75}}, "top_of_the_host's_phonon_bands_in_r²SCAN": "476 cm⁻¹, from the force constants of a perfect cell of 120 sites. Those lack the long-range field of the longest longitudinal optical waves, which may lie higher, or in a gap. Without that field a gap among the optical bands can also close, and a mode in it then isn't listed.", "local_modes": [{"r²SCAN_wavenumber_cm⁻¹": 628, "degeneracy": 2, "split_in_this_cell_into_cm⁻¹": [631, 624], "lies": "32% above the host's phonon bands", "shares_of_its_kinetic_energy": {"C#1": 0.93, "Mo#2": 0.02, "Mo#3": 0.02, "Mo#4": 0.02}, "isotopes_in_r²SCAN": [{"change": "¹³C in place of ¹²C at C#1", "wavenumber_cm⁻¹": 605, "shift_cm⁻¹": -22.9}], "by_method_cm⁻¹": {"r²SCAN": 631, "HSE06": 643, "PBEsol": 627, "RPBE": 620}, "methods'_range_as_%_of_their_mean": 3.7}, {"r²SCAN_wavenumber_cm⁻¹": 594, "degeneracy": 1, "lies": "25% above the host's phonon bands", "shares_of_its_kinetic_energy": {"C#1": 0.83, "Mo#4": 0.05, "Mo#3": 0.05, "Mo#2": 0.05}, "moves_for_a_longest_of_1": {"C#1": "0.01 0.01 -1.00", "Mo#2": "0.05 0.03 0.05", "Mo#3": "-0.06 0.03 0.05", "Mo#4": "0.00 -0.06 0.05"}, "changes_of_bonds_with_those_moves": {"C#1–Mo#2": 0.49, "C#1–Mo#3": 0.51, "C#1–Mo#4": 0.52}, "direction_of_C#1's_move": "1° from the c axis", "isotopes_in_r²SCAN": [{"change": "¹³C in place of ¹²C at C#1", "wavenumber_cm⁻¹": 575, "shift_cm⁻¹": -19.4}], "by_method_cm⁻¹": {"r²SCAN": 594, "HSE06": 591, "PBEsol": 582, "RPBE": 583}, "methods'_range_as_%_of_their_mean": 2.1}, {"r²SCAN_wavenumber_cm⁻¹": 248, "degeneracy": 2, "split_in_this_cell_into_cm⁻¹": [250, 247], "lies": "in the gap between the host's phonon bands, from 241 to 287 cm⁻¹", "motion": "It's mostly a motion of other atoms, with under a tenth of its kinetic energy on C#1.", "shares_of_its_kinetic_energy": {"Se#5": 0.14, "Mo#3": 0.13, "Mo#4": 0.13, "Mo#2": 0.12, "C#1": 0.02}, "isotopes_in_r²SCAN": [{"change": "¹³C in place of ¹²C at C#1", "wavenumber_cm⁻¹": 248, "shift_cm⁻¹": -0.2}], "by_method_cm⁻¹": {"r²SCAN": 250, "HSE06": 257, "PBEsol": 243, "RPBE": 243}, "methods'_range_as_%_of_their_mean": 5.9}], "light_atoms_in_r²SCAN": [{"atom": "C#1", "neighbours_Å": {"Mo#2": 2.013, "Mo#3": 2.014, "Mo#4": 2.015}, "principal_axes": [{"axis": "-0.99 -0.13 -0.01", "force_constant_eV/Å²": 16.5, "own_wavenumber_cm⁻¹": 611, "quartiles_cm⁻¹": [630, 630, 630]}, {"axis": "-0.13 0.99 0.00", "force_constant_eV/Å²": 16.1, "own_wavenumber_cm⁻¹": 604, "quartiles_cm⁻¹": [620, 620, 620]}, {"axis": "-0.01 -0.01 1.00", "force_constant_eV/Å²": 13.5, "own_wavenumber_cm⁻¹": 553, "quartiles_cm⁻¹": [590, 590, 590]}]}], "bonds_by_method_Å": {"mean from C#1 to Mo#2, Mo#3 and Mo#4": {"r²SCAN": 2.014, "HSE06": 2.01, "PBEsol": 2.014, "RPBE": 2.021}}, "host_crystal": {"primitive_cell_Å": ["3.1690 0.0000 0.0000", "-1.5845 2.7444 0.0000", "0.0000 0.0000 12.3240"], "supercell_matrices": {"72 sites": [[2, 4, 0], [2, -2, 0], [-1, 0, -1]]}}, "run_times": ["r²SCAN relaxation, force constants and local modes, in VASP, in the small cell (72 atoms): 3,408 s on 16 vCPUs (Intel Xeon).", "HSE06 relaxation and displacements, in VASP, in the small cell (72 atoms): 4,778 s on 32 vCPUs (AMD EPYC).", "PBEsol relaxation and displacements, in VASP, in the small cell (72 atoms): 584 s on 16 vCPUs (AMD EPYC).", "RPBE relaxation and displacements, in VASP, in the small cell (72 atoms): 684 s on 16 vCPUs (Intel Xeon).", "r²SCAN single point at another spin, in VASP, in the small cell (72 atoms): 330 s on 16 vCPUs (Intel Xeon)."]}